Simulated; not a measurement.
{"formula": "VN", "space_group": "Fm-3m", "property": "the thermal expansion, the Grüneisen parameter, and the volume and bulk modulus when warm", "method": {"name": "quasi-harmonic phonons, starting from the crystal as relaxed in r²SCAN", "program": "The DFT code; the learned potential PET-OMAD; the learned potential PET-MAD; the learned potential PET-OMat", "settings": {"functional": "PBEsol", "axes": false}, "run_in": "PBEsol", "in_general": "Phonons at a few wavevectors are calculated with the crystal pulled and pushed, after relaxing it in the chosen functional. Grüneisen's relation gives the expansion, at the volume of 0 K. Further anharmonicity and magnetic disorder are left out. For 50 simple crystals at 300 K, PBEsol and r²SCAN were typically 5–10% off measurement, and one time in ten a quarter off (Adachi, 2009; Corruccini and Gniewek, 1961; others). The DFT code gives the forces and stresses. Our own scripts take the compliance and the phonons by finite differences, and sum over the modes. Learned potentials, on structures that they relaxed, usually guide the choice of wavevectors and swelling."}, "structure": {"cell": {"a": 4.148}, "sites": [["V", "4a", 0, 0, 0], ["N", "4b", 0.5, 0.5, 0.5]], "relaxed_in": "r²SCAN", "starting_structure": "a measured one from the Crystallography Open Database"}, "values": {"mean_linear_thermal_expansion_at_300_K_by_PBEsol_in_10⁻⁶/K": null, "mean_linear_thermal_expansion_from_300_to_1000_K_by_PBEsol_in_10⁻⁶/K": null, "mean_Grüneisen_parameter_at_300_K_by_PBEsol": null, "thermal_pressure_coefficient_at_300_K_by_PBEsol_in_MPa/K": null, "Reuss_bulk_modulus_at_300_K_by_PBEsol_in_GPa": null, "heat_capacity_at_constant_pressure_at_300_K_by_PBEsol_in_J/(K·mol_of_atoms)": null, "volume_at_300_K_with_vibrations_by_PBEsol_in_Å³_per_atom": null, "mean_linear_thermal_expansion_at_300_K_in_the_full_quasi-harmonic_approximation_by_PBEsol_in_10⁻⁶/K": null, "share_of_the_positive_part_of_the_expansion_at_300_K_that_modes_with_a_negative_Grüneisen_parameter_cancel_by_PBEsol_in_%": null}, "notes_on_the_results": {"notes": ["Thermal expansion, quasi-harmonic to first order, in the DFT code with PBEsol, after relaxing the crystal again in that method, to 8.44 Å³ per atom. There it has lost its moments, so it is in another electronic state. There is no quasi-harmonic expansion, since the crystal is unstable at the volume that it has at rest, with an imaginary mode of 96i cm⁻¹ at q = (3/4, 1/4, 1/4), which has 93% of its kinetic energy on V. Here q is in the reciprocal axes of the conventional cell."]}, "run_times": {"this_calculation": ["PBEsol single point, 14 runs: from 2 s (2 atoms, 23×23×23 k-mesh) to 20 s (8 atoms, 432 k-points) on 4 vCPUs (Intel Xeon), summing to 1.8 min.", "PBEsol relaxation, 3 runs (4 atoms): from 13 s (972 k-points, spin-polarised, 7 steps) to 28 s (6,144 k-points, 6 steps) on 4 vCPUs (Intel Xeon), summing to 60 s.", "PBEsol relaxation, 2 runs (4 atoms, 6,144 k-points, spin-polarised, 2 steps): 8 to 12 s each on 16 vCPUs (Intel Xeon).", "The learned potential PET-OMAD, relaxation, and quasi-harmonic phonons in supercells (2-atom unit cell): 26 s on 4 vCPUs (AMD EPYC).", "The learned potential PET-MAD, relaxation, and quasi-harmonic phonons in supercells (2-atom unit cell): 31 s on 4 vCPUs (AMD EPYC).", "The learned potential PET-OMat, relaxation, and quasi-harmonic phonons in supercells (2-atom unit cell): 22 s on 4 vCPUs (AMD EPYC).", "The learned potential PET-MAD, search for soft phonons and shears in small supercells, with nothing relaxed (4-atom unit cell, 11 irreducible q-points): 21 s on 4 vCPUs (AMD EPYC).", "The learned potential PET-OMat, search for soft phonons and shears in small supercells, with nothing relaxed (4-atom unit cell, 11 irreducible q-points): 17 s on 4 vCPUs (AMD EPYC).", "Together these used 24 vCPU-minutes."]}}